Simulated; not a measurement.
{"formula": "ZrNiSn", "space_group": "F-43m", "property": "Seebeck coefficient against doping and temperature", "of": {"carriers": "holes"}, "method": {"name": "Boltzmann equation at a constant relaxation time, on r²SCAN's bands with spin–orbit coupling", "program": "The DFT code and BoltzTraP2 26.3.1", "known_error": "In our tests on 18 doped crystals with gaps under 1 eV in r²SCAN, it missed 76 measured coefficients by 24 μV/K in the median, and nine in ten by under 100."}, "notes": ["BoltzTraP2 interpolated the bands from 158 k-points that symmetry leaves distinct, and misses further points near the edges by about 3 meV.", "The undoped values hang on the gap, and the coefficient above all on the assumption that electrons and holes have the same relaxation time. At 300 K they hold only for a perfect crystal, since a real one's defects can outnumber so few carriers. At 300 K the coefficient can be tens of μV/K off, since the sums count no state over 18 kT from the Fermi level.", "Each mass is that of one parabolic band with as many holes and the same conductivity or Seebeck coefficient. Those are of the holes alone, and count the undoped crystal's own among them.", "While one sign of carrier conducts, the coefficient depends on how the relaxation time changes with energy, and not on its length. The second set of values has scattering in proportion to the density of states, which in doped crystals missed measurements by more, nearly always falling short, and sometimes had the wrong sign.", "Doping only moves the Fermi level in the static crystal's bands, which is crude at 10²¹ per cm³. Phonon drag and polarons are left out, and whether the crystal can be so doped or so heated isn't calculated.", "The remaining notes are on the crystal's structure and ground state.", "In an intermetallic compound, boride, carbide or silicide of a transition metal, the gap in r²SCAN can be too wide as well as too narrow."], "caution": "Some of these results are doubtful; see the notes after them.", "values": {"net_doping_per_cm3": [1e+18, 1e+19, 1e+20, 1e+21], "seebeck_coefficient_microvolt_per_K": {"300 K": [630, 432, 237, 73], "600 K": [280, 501, 314, 132], "900 K": [-89, 130, 352, 179]}, "seebeck_coefficient_with_scattering_by_density_of_states_microvolt_per_K": {"300 K": [590, 393, 203, 47], "600 K": [47, 450, 271, 88], "900 K": [-230, -57, 287, 121]}, "conductivity_over_relaxation_time_1e18_per_ohm_m_s": {"300 K": [0.028, 0.28, 2.9, 28], "600 K": [0.051, 0.28, 2.8, 26], "900 K": [0.59, 0.6, 2.6, 23]}, "undoped_seebeck_coefficient_microvolt_per_K": {"300 K": -253, "600 K": -138, "900 K": -113}, "undoped_seebeck_coefficient_with_scattering_by_density_of_states_microvolt_per_K": {"300 K": -603, "600 K": -324, "900 K": -245}, "undoped_conductivity_over_relaxation_time_1e18_per_ohm_m_s": {"300 K": 4.7e-05, "600 K": 0.047, "900 K": 0.6}, "undoped_carriers_of_each_sign_per_cm3": {"300 K": 630000000000000.0, "600 K": 6.5e+17, "900 K": 8.7e+18}, "fermi_level_below_the_valence_band_top_eV": {"300 K": [-0.12, -0.06, 0.0, 0.13], "600 K": [-0.29, -0.18, -0.06, 0.11], "900 K": [-0.33, -0.29, -0.14, 0.07]}, "conductivity_mass_in_electron_masses": {"300 K": [1.0, 1.0, 0.99, 1.0], "600 K": [1.0, 1.0, 1.0, 1.1], "900 K": [1.1, 1.1, 1.1, 1.2]}, "seebeck_mass_in_electron_masses": {"300 K": [2.9, 2.9, 2.8, 2.5], "600 K": [2.7, 2.7, 2.6, 2.5], "900 K": [2.7, 2.7, 2.7, 2.7]}, "highest_power_factor_over_relaxation_time_1e10_W_per_m_K2_s": {"300 K": 19, "600 K": 46, "900 K": 75}, "doping_at_that_power_factor_per_cm3": {"300 K": 3e+20, "600 K": 8e+20, "900 K": 1e+21}, "seebeck_coefficient_at_that_power_factor_microvolt_per_K": {"300 K": 151, "600 K": 150, "900 K": 179}, "gap_of_these_bands_eV": 0.61}, "structure": {"cell": {"a": 6.114}, "sites": [["Zr", "4a", 0, 0, 0], ["Ni", "4c", 0.25, 0.25, 0.25], ["Sn", "4b", 0.5, 0.5, 0.5]], "relaxed_in": "r²SCAN", "starting_structure": "a calculated one from the Materials Project"}, "ground_state": {"method": "r²SCAN", "program": "dft", "energy_above_hull_meV_per_atom": 0, "magnetic_order": "none"}, "notes_on_the_results": {"notes": ["The undoped crystal's own electrons and holes change the coefficient by 10 μV/K or more up to 10¹⁸ per cm³ at 600 K and up to 10²⁰ at 900 K, and the second set's often at heavier doping and lower temperature too. Those values, of which some even have their sign reversed, hang on the gap, and on giving electrons and holes the same relaxation time. HSE06 gives these bands a gap of 0.58 eV.", "The bands have a gap of 0.61 eV, against a gap of 0.61 eV without spin–orbit coupling.", "Within 0.3 eV of their top, the valence bands have maxima at Γ (one valley, shared by 2 bands) and at Γ (one valley, 0.02 eV lower).", "The highest power factor is sought among the dopings of 10¹⁷ to 10²¹ per cm³ that give the coefficient the carriers' own sign, and leave the Fermi level within 0.5 eV of the gap. At 900 K it is still rising at one of those limits.", "The remaining notes are on the crystal's structure and ground state.", "Learned potentials relaxed some other structures of this formula and put them higher, and DFT didn't calculate them, so one may still be lower."]}, "run_times": {"this_property": ["r²SCAN+SOC single point with band energies, 3 runs (3 atoms, 7×7×7 k-mesh): from 9 s (bands at 76 k-points) to 10 s (bands at 87 k-points) on 4 vCPUs (Intel Xeon), summing to 29 s.", "BoltzTraP2, band interpolation and Boltzmann transport (3 atoms, 8 bands, 158 irreducible k-points): 10 s on 4 vCPUs (AMD EPYC).", "BoltzTraP2, band interpolation and search for valleys (3 atoms, 8 bands, 158 irreducible k-points): 6 s on 4 vCPUs (AMD EPYC).", "Together these used 3.0 vCPU-minutes."]}}